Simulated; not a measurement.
{"formula": "MgMn6Nb4O18", "space_group": "P3", "property": "refractive index and optical absorption", "method": {"name": "r²SCAN+U by independent particles, moved to HSE06's gap, without excitons, local fields, phonons or spin–orbit coupling", "program": "dft", "known_error": "We have no test on magnets, and in our tests on 54 other crystals with direct gaps over 1.2 eV, it missed the refractive index measured below the gap by 3% on average."}, "notes": ["HSE06 can hold up moments and open a false gap in a compound that is really a metal, as many with one d electron or a mixed valence are.", "The onsets share the error of HSE06's gap. In our tests on 44 magnetic insulators of 3d metals, HSE06 missed the measured gap, mostly an edge of absorption, by 0.7 eV on average, and was usually too wide.", "The remaining notes are on the crystal's structure and ground state.", "In our tests on oxides of divalent Mn or Ni, the gap in r²SCAN with a U was mostly too narrow, by up to 1.8 eV.", "r²SCAN+U can choose the wrong magnetic order, or give one to a crystal that really has none."], "caution": "Some of these results are doubtful; see the notes after them.", "values": {"refractive_index_at_long_wavelengths": 2.29, "electronic_permittivity": 5.25, "refractive_index_at_589_nm": 2.4, "refractive_index_at_589_nm_by_polarisation": {"across c": 2.48, "along c": 2.21}, "birefringence_at_long_wavelengths": 0.1, "birefringence_at_589_nm": 0.267, "abbe_number": null, "onset_of_direct_absorption_at_1_per_μm_eV": 1.7, "onset_above_band_gap_eV": 0.37, "onset_of_direct_absorption_at_10_per_μm_eV": 2.71, "direct_absorption_at_589_nm_per_μm": 0.19, "efficiency_of_an_ideal_solar_cell_0.5_μm_thick_by_direct_absorption_percent": 21.6}, "structure": {"cell": {"a": 5.217, "c": 14.501}, "sites": [["Mg", "1a", 0, 0, 0.0111], ["Mn", "1a", 0, 0, 0.2149], ["Mn", "1a", 0, 0, 0.6998], ["Mn", "1b", "1/3", "2/3", 0.1955], ["Mn", "1b", "1/3", "2/3", 0.5133], ["Mn", "1b", "1/3", "2/3", 0.7094], ["Mn", "1b", "1/3", "2/3", 0.9198], ["Nb", "1c", "2/3", "1/3", 0.0577], ["Nb", "1c", "2/3", "1/3", 0.3393], ["Nb", "1c", "2/3", "1/3", 0.5519], ["Nb", "1c", "2/3", "1/3", 0.8446], ["O", "3d", -0.0127, 0.3093, 0.1083], ["O", "3d", 0.0237, 0.6583, 0.6069], ["O", "3d", 0.3458, 0.0109, 0.7835], ["O", "3d", 0.3596, 0.3429, 0.2792], ["O", "3d", 0.3727, 0.3115, 0.9497], ["O", "3d", 0.4223, 0.0165, 0.4555]], "relaxed_in": "r²SCAN+U (U = 1.7 eV on Mn)", "starting_structure": "a calculated one from the Materials Project"}, "ground_state": {"method": "r²SCAN+U", "program": "dft", "energy_above_hull_meV_per_atom": 86, "magnetic_order": "ferrimagnetic", "kind_of_order_is_decided_in_this_method": false}, "notes_on_the_results": {"notes": ["Every transition is moved up by 0.78 eV, which makes the least direct gap 1.36 eV, as in HSE06. The band gap in HSE06 is 1.33 eV, and without phonons nothing is absorbed between the two.", "The transition across r²SCAN+U's least direct gap, at M, is forbidden or nearly so: its Kane energy 2|p|²/m is under 0.01 eV. No transition at that point up to 3.0 eV higher has a mean Kane energy of 1 eV.", "Direct absorption that is under 1 per μm, but can still matter in a thick piece, begins at the least direct gap of 1.36 eV.", "Some polarisation reaches 1 per μm at 1.38 eV, but from 1.39 to 1.69 eV none does, and only at 1.71 eV do they all. By axis, it is first reached at 1.70 eV across c and 1.38 eV along c. In between, the strongest absorption falls back to 0.58 per μm, at 1.66 eV.", "Up to 8 eV, the mean ε₂, smoothed by 0.1 eV, has peaks of 0.56 at 1.9 eV, 1.2 at 2.6 eV, 4.1 at 4.7 eV and 4.4 at 6.0 eV.", "Light of 589 nm lies above the direct gap, so the index there is the real part of a complex one, which we haven't tested and which can change fast with the wavelength. The mean index doesn't rise from 656 nm to 486, where it is 2.46 and 2.42, so it has no Abbe number.", "Sunlight (AM1.5G) offers 35.2 mA/cm² above the band gap of 1.33 eV, of which a film 500 nm thick on a mirror, with no reflection at its front, absorbs 23.0. With only the radiative loss of a perfect absorber with that gap, a film's efficiency would be 21.6%. That is as uncertain as the absorption near the edge.", "The shift exceeds the gap that it corrects, so the strength of the absorption near the edge is uncertain. Where that absorption is strong, the index is uncertain too, even at long wavelengths. In a magnet one shift for all transitions is crude, and those within an ion's own shell, which colour many such crystals, are missing.", "A weaker band lies below the main absorption, and the onset at 1 per μm may be either's.", "The remaining notes are on the crystal's structure and ground state.", "The crystal's relaxation moved far from the starting structure.", "The magnetic order is undecided, since the lowest states are too close to rank with confidence."]}, "run_times": {"this_property": ["HSE06 single point with band energies (29 atoms, 32 k-points, bands at 1 k-point, spin-polarised): 2.7 min on 16 vCPUs (Intel Xeon).", "r²SCAN+U single point with independent-particle optics (29 atoms, 150 k-points, 75-point k-mesh for the optics, 259 bands, k·p interpolation between the k-points, spin-polarised): 2.0 min on 16 vCPUs (Intel Xeon).", "r²SCAN+U single point with independent-particle optics (29 atoms, 150 k-points, 1 k-point for the optics, 87 empty bands, spin-polarised): 2.9 min on 16 vCPUs (Intel Xeon).", "Together these used 2.0 vCPU-hours."]}}